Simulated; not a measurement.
{"formula": "AgNO3", "space_group": "R3c", "property": "point defect", "of": {"defect": "F on O's site"}, "method": {"name": "DD-RSH-CAM supercell at one k-point, with the atoms held where r²SCAN left them after a search in PBEsol, and corrected for its size", "program": "VASP 6.6.1, with our DFT code for the band gap and the permittivities, and pydefect 0.10.1 for the correction", "known_error": "Seventeen donors' levels were 0.19 eV from measured ones on average, but the six deeper than 0.1 eV were 0.4 off and the worst 1.7."}, "notes": ["Charges from +1 to −1 were calculated, in a supercell of 60 atoms whose images lie 9.6 Å apart. There, at one mean-value k-point, away from Γ, VASP relaxed eleven defect structures with PBEsol, and then, with r²SCAN, the best at each charge that the defect held. A relaxation stops, often at its first step in the second functional, once it is predicted to gain under 4 meV more in the first or 8 meV in the second, and that gain is counted. One that runs out of steps may have up to 50 meV left. The size correction (after Kumagai and Oba) uses a static permittivity of 7.4 to 7.5 by axis.", "VASP then ran DD-RSH-CAM on four of the defect's structures and on the perfect cell, with the atoms held. Those are the states that were stable in r²SCAN or might become so, and the hybrid hasn't tested any other charge. The valence-band top is the perfect cell's highest level, moved by r²SCAN's step from its k-point to the true top, and the gap of 5.9 eV is DD-RSH-CAM's by our DFT code. DD-RSH-CAM's share of exact exchange falls from 100% at short range to 29% at long range, which is the inverse of the crystal's electronic permittivity, and is half way between at 0.3 Å.", "Only the nearest neighbours are listed, so longer bonds may be left out.", "In our tests on nine oxides of Zn, Cd or main-group metals, DD-RSH-CAM's gap was always wider than the measured one, by 0.7 eV on average. So this gap may be too wide, and levels may lie nearer one edge or both than is given.", "The remaining notes are on the crystal's structure and ground state.", "r²SCAN puts Cu's and Ag's filled d levels too high, so such a compound's gap is typically 0.8 to 1.5 eV too narrow, and can close."], "caution": "Some of these results are doubtful; see the notes after them.", "values": {"host_band_gap_eV": 5.91, "stable_charges": [1, -1], "further_charges_may_be_stable": true, "transition_levels": [{"charges": "+1/-1", "above_valence_band_eV": 2.67, "below_conduction_band_eV": 3.25}]}, "structure": {"cell": {"a": 5.155, "c": 16.388}, "sites": [["Ag", "6a", 0, 0, 0], ["N", "6a", 0, 0, 0.2246], ["O", "18b", 0.1263, 0.3981, 0.3907]], "relaxed_in": "r²SCAN", "starting_structure": "a calculated one from the Materials Project"}, "ground_state": {"method": "r²SCAN", "program": "our DFT code", "energy_above_hull_meV_per_atom": 0, "magnetic_order": "none"}, "notes_on_the_results": {"notes": ["As the Fermi level rises through the gap, the defect's charge goes from +1 to −1. (+1/−1) lies 2.67 eV above the valence-band top and 3.25 eV below the conduction-band bottom. It takes more than one electron at once, but there the charge 0 lies 0.02 eV higher, so near that a negative U isn't shown.", "Counting from the valence-band top, the study from r²SCAN's energies, in HSE06's gap of 3.6 eV, has (+1/0) at 0.95 eV; (0/−1) at 1.54 eV. That puts (+1/0) 2.63 eV and (0/−1) 2.04 eV below HSE06's conduction-band bottom.", "At a charge of +1, it has 1 N at 1.59 Å, where O had 1 N at 1.26 Å. At a charge of −1, it has 3 Ag at 2.24 to 2.51 Å, 2 N at 2.58 Å and 2 O at 2.70 Å, where O had 1 N at 1.26 Å and 1 Ag at 2.41 Å, and lies 1.2 Å off the site, and one N atom has moved 0.8 Å away from the defect's site.", "At a charge of 0, DD-RSH-CAM leaves a force of 4.0 eV/Å, net of any in the perfect cell, on an atom of a localised state that misses being stable by 0.02 eV, so that state might gain up to some tenths of an eV by relaxing.", "Another form of this crystal is 4 meV per atom lower, so this one may be unstable to a distortion that this supercell can't hold."]}, "run_times": {"this_property": ["Our DFT code, r²SCAN DFPT permittivity and Born charges with their ground state (10 atoms, 128 k-points, further k-points of its own for the field's response): 12 s on 4 vCPUs (AMD EPYC 9R14).", "Our DFT code, RPA@r²SCAN dielectric matrix at one q-point with its ground state (10 atoms, 4 k-points, 1,128 empty bands, 150 eV screening cutoff): 6 s on 16 vCPUs (AMD EPYC).", "Our DFT code, DD-RSH-CAM single point (10 atoms, 108 k-points): 26 s on 16 vCPUs (Intel Xeon).", "Our DFT code, DD-RSH-CAM's screened stand-in single point with band energies (10 atoms, 108 k-points, bands at 1 k-point): 24 s on 16 vCPUs (AMD EPYC).", "Our DFT code, r²SCAN single point (10 atoms, 108 k-points): 4 s on 4 vCPUs (AMD EPYC).", "Our DFT code, HSE06 single point with band energies (10 atoms, 108 k-points, bands at 1 k-point): 16 s on 16 vCPUs (AMD EPYC).", "Our DFT code, r²SCAN single point with band energies (10 atoms, 196 k-points, bands at 4 k-points): 11 s on 4 vCPUs (Intel Xeon).", "Our DFT code, r²SCAN DFPT Γ-point phonons, permittivity and Born charges with their ground state (10 atoms, 128 k-points, further k-points of its own for the field's response): 27 s on 4 vCPUs (AMD EPYC 9R45).", "pydefect, finite-size charge corrections, 15 runs: 2 to 4 s each on 4 vCPUs, summing to 35 s.", "Its runs, timed or not, include those on the perfect crystal, and the semilocal search for the defect's structures."]}}